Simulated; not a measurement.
{"series": "exchange with a surface group, as the site's atoms change (reaction: Si₂H₆(g) + H* → SiH₃* + SiH₄(g); crystal: Ge; face: (001)-2×1; cover of the other sites: H)", "what_changes": "the site's atoms", "about": "These values are gathered from the members' own records, and the series may have further members that aren't given here. A pair of members is compared in the methods that have both. The methods disagree on it if two put it in opposite orders, each by more than any stated margin, and it's otherwise too close to tell if one is within that margin. Signs are counted likewise. A percentage is null where the mean size is within the margin. Agreement between methods doesn't show that they're right.", "quantities": [{"quantity": "the barrier from the lowest earlier minimum on the surface to the saddle, in eV", "methods_and_checks": ["Plane-wave PAW DFT on slabs in the DFT code, with no zero-point terms. A learned potential proposed the structures, r²SCAN+rVV10 converged them, and any other method is a single point on those. This sort of step hasn't been checked against measurements. Where 17 of our saddles' energies from the gas were set against experiments, mostly for small molecules on silicon and metals, r²SCAN+rVV10 was off by 0.38 eV on average (70% of their mean size), and too low in 16. On the same structures the error was 0.30 eV (55%) in rev-vdW-DF2, 0.28 eV (51%) in RPBE. RPBE has no dispersion term, so can put a state that dispersion binds, as it does a large adsorbed molecule, far too high. The methods' agreement is therefore also counted without it. A value “on a cluster” is a hybrid's on the slab, corrected to the named method on a cluster that is cut from it, and so isn't independent of that hybrid's."], "members": [{"member": "at a surface Ge atom", "r²SCAN+rVV10": 2.22, "CCSD(T) on a cluster": 2.54, "HSE06-D3(BJ)": 2.24, "rev-vdW-DF2": 2.01, "RPBE": 2.08, "ωB97M-V": 2.58}, {"member": "at a surface Sn atom next to Ge", "r²SCAN+rVV10": 1.85, "CCSD(T) on a cluster": 2.01, "HSE06-D3(BJ)": 1.91, "rev-vdW-DF2": 1.75, "RPBE": 1.55, "ωB97M-V": 1.92}], "agreement": {"margin": 0.03, "all methods but CCSD(T) on a cluster and RPBE": {"on_each_member's_sign": {"agree": 2, "disagree": 0}, "on_each_pair's_order": {"agree": 1, "disagree": 0}}, "all methods": {"on_each_member's_sign": {"agree": 2, "disagree": 0}, "on_each_pair's_order": {"agree": 1, "disagree": 0}}, "HSE06-D3(BJ) against r²SCAN+rVV10": {"on_each_member's_sign": {"agree": 2, "disagree": 0}, "on_each_pair's_order": {"agree": 1, "disagree": 0}, "mean_difference": 0.04, "mean_absolute_difference_as_percent_of_the_mean_size": 2.0, "mean_absolute_difference_in_changes_between_members_as_percent_of_their_mean_size": 10.8}, "rev-vdW-DF2 against r²SCAN+rVV10": {"on_each_member's_sign": {"agree": 2, "disagree": 0}, "on_each_pair's_order": {"agree": 1, "disagree": 0}, "mean_difference": -0.155, "mean_absolute_difference_as_percent_of_the_mean_size": 7.6, "mean_absolute_difference_in_changes_between_members_as_percent_of_their_mean_size": 29.7}, "ωB97M-V against r²SCAN+rVV10": {"on_each_member's_sign": {"agree": 2, "disagree": 0}, "on_each_pair's_order": {"agree": 1, "disagree": 0}, "mean_difference": 0.215, "mean_absolute_difference_as_percent_of_the_mean_size": 10.6, "mean_absolute_difference_in_changes_between_members_as_percent_of_their_mean_size": 78.4}, "CCSD(T) on a cluster against r²SCAN+rVV10": {"on_each_member's_sign": {"agree": 2, "disagree": 0}, "on_each_pair's_order": {"agree": 1, "disagree": 0}, "mean_difference": 0.24, "mean_absolute_difference_as_percent_of_the_mean_size": 11.8, "mean_absolute_difference_in_changes_between_members_as_percent_of_their_mean_size": 43.2}, "RPBE against r²SCAN+rVV10": {"on_each_member's_sign": {"agree": 2, "disagree": 0}, "on_each_pair's_order": {"agree": 1, "disagree": 0}, "mean_difference": -0.22, "mean_absolute_difference_as_percent_of_the_mean_size": 10.8, "mean_absolute_difference_in_changes_between_members_as_percent_of_their_mean_size": 43.2}}}, {"quantity": "the largest rise on the whole way from the reactants to the products, any desorption included, in eV", "methods_and_checks": ["Plane-wave PAW DFT on slabs in the DFT code, with no zero-point terms. A learned potential proposed the structures, r²SCAN+rVV10 converged them, and any other method is a single point on those. This sort of step hasn't been checked against measurements. Where 17 of our saddles' energies from the gas were set against experiments, mostly for small molecules on silicon and metals, r²SCAN+rVV10 was off by 0.38 eV on average (70% of their mean size), and too low in 16. On the same structures the error was 0.30 eV (55%) in rev-vdW-DF2, 0.28 eV (51%) in RPBE. RPBE has no dispersion term, so can put a state that dispersion binds, as it does a large adsorbed molecule, far too high. The methods' agreement is therefore also counted without it. A value “on a cluster” is a hybrid's on the slab, corrected to the named method on a cluster that is cut from it, and so isn't independent of that hybrid's."], "members": [{"member": "at a surface Ge atom", "r²SCAN+rVV10": 2.22, "CCSD(T) on a cluster": 2.54, "HSE06-D3(BJ)": 2.24, "rev-vdW-DF2": 2.01, "RPBE": 2.45, "ωB97M-V": 2.58}, {"member": "at a surface Sn atom next to Ge", "r²SCAN+rVV10": 1.85, "CCSD(T) on a cluster": 2.01, "HSE06-D3(BJ)": 1.91, "rev-vdW-DF2": 1.75, "RPBE": 1.88, "ωB97M-V": 1.92}], "agreement": {"margin": 0.03, "all methods but CCSD(T) on a cluster and RPBE": {"on_each_member's_sign": {"agree": 2, "disagree": 0}, "on_each_pair's_order": {"agree": 1, "disagree": 0}}, "all methods": {"on_each_member's_sign": {"agree": 2, "disagree": 0}, "on_each_pair's_order": {"agree": 1, "disagree": 0}}, "HSE06-D3(BJ) against r²SCAN+rVV10": {"on_each_member's_sign": {"agree": 2, "disagree": 0}, "on_each_pair's_order": {"agree": 1, "disagree": 0}, "mean_difference": 0.04, "mean_absolute_difference_as_percent_of_the_mean_size": 2.0, "mean_absolute_difference_in_changes_between_members_as_percent_of_their_mean_size": 10.8}, "rev-vdW-DF2 against r²SCAN+rVV10": {"on_each_member's_sign": {"agree": 2, "disagree": 0}, "on_each_pair's_order": {"agree": 1, "disagree": 0}, "mean_difference": -0.155, "mean_absolute_difference_as_percent_of_the_mean_size": 7.6, "mean_absolute_difference_in_changes_between_members_as_percent_of_their_mean_size": 29.7}, "ωB97M-V against r²SCAN+rVV10": {"on_each_member's_sign": {"agree": 2, "disagree": 0}, "on_each_pair's_order": {"agree": 1, "disagree": 0}, "mean_difference": 0.215, "mean_absolute_difference_as_percent_of_the_mean_size": 10.6, "mean_absolute_difference_in_changes_between_members_as_percent_of_their_mean_size": 78.4}, "CCSD(T) on a cluster against r²SCAN+rVV10": {"on_each_member's_sign": {"agree": 2, "disagree": 0}, "on_each_pair's_order": {"agree": 1, "disagree": 0}, "mean_difference": 0.24, "mean_absolute_difference_as_percent_of_the_mean_size": 11.8, "mean_absolute_difference_in_changes_between_members_as_percent_of_their_mean_size": 43.2}, "RPBE against r²SCAN+rVV10": {"on_each_member's_sign": {"agree": 2, "disagree": 0}, "on_each_pair's_order": {"agree": 1, "disagree": 0}, "mean_difference": 0.13, "mean_absolute_difference_as_percent_of_the_mean_size": 6.4, "mean_absolute_difference_in_changes_between_members_as_percent_of_their_mean_size": 54.1}}}, {"quantity": "the saddle's energy from the gas, in eV", "methods_and_checks": ["Plane-wave PAW DFT on slabs in the DFT code, with no zero-point terms. A learned potential proposed the structures, r²SCAN+rVV10 converged them, and any other method is a single point on those. This sort of step hasn't been checked against measurements. Where 17 of our saddles' energies from the gas were set against experiments, mostly for small molecules on silicon and metals, r²SCAN+rVV10 was off by 0.38 eV on average (70% of their mean size), and too low in 16. On the same structures the error was 0.30 eV (55%) in rev-vdW-DF2, 0.28 eV (51%) in RPBE. RPBE has no dispersion term, so can put a state that dispersion binds, as it does a large adsorbed molecule, far too high. The methods' agreement is therefore also counted without it. A value “on a cluster” is a hybrid's on the slab, corrected to the named method on a cluster that is cut from it, and so isn't independent of that hybrid's."], "members": [{"member": "at a surface Ge atom", "r²SCAN+rVV10": 1.85, "CCSD(T) on a cluster": 2.04, "HSE06-D3(BJ)": 1.68, "rev-vdW-DF2": 1.67, "RPBE": 2.45, "ωB97M-V": 2.07}, {"member": "at a surface Sn atom next to Ge", "r²SCAN+rVV10": 1.5, "CCSD(T) on a cluster": 1.55, "HSE06-D3(BJ)": 1.37, "rev-vdW-DF2": 1.42, "RPBE": 1.88, "ωB97M-V": 1.45}], "agreement": {"margin": 0.03, "all methods but CCSD(T) on a cluster and RPBE": {"on_each_member's_sign": {"agree": 2, "disagree": 0}, "on_each_pair's_order": {"agree": 1, "disagree": 0}}, "all methods": {"on_each_member's_sign": {"agree": 2, "disagree": 0}, "on_each_pair's_order": {"agree": 1, "disagree": 0}}, "HSE06-D3(BJ) against r²SCAN+rVV10": {"on_each_member's_sign": {"agree": 2, "disagree": 0}, "on_each_pair's_order": {"agree": 1, "disagree": 0}, "mean_difference": -0.15, "mean_absolute_difference_as_percent_of_the_mean_size": 9.0, "mean_absolute_difference_in_changes_between_members_as_percent_of_their_mean_size": 11.4}, "rev-vdW-DF2 against r²SCAN+rVV10": {"on_each_member's_sign": {"agree": 2, "disagree": 0}, "on_each_pair's_order": {"agree": 1, "disagree": 0}, "mean_difference": -0.13, "mean_absolute_difference_as_percent_of_the_mean_size": 7.8, "mean_absolute_difference_in_changes_between_members_as_percent_of_their_mean_size": 28.6}, "ωB97M-V against r²SCAN+rVV10": {"on_each_member's_sign": {"agree": 2, "disagree": 0}, "on_each_pair's_order": {"agree": 1, "disagree": 0}, "mean_difference": 0.085, "mean_absolute_difference_as_percent_of_the_mean_size": 8.1, "mean_absolute_difference_in_changes_between_members_as_percent_of_their_mean_size": 77.1}, "CCSD(T) on a cluster against r²SCAN+rVV10": {"on_each_member's_sign": {"agree": 2, "disagree": 0}, "on_each_pair's_order": {"agree": 1, "disagree": 0}, "mean_difference": 0.12, "mean_absolute_difference_as_percent_of_the_mean_size": 7.2, "mean_absolute_difference_in_changes_between_members_as_percent_of_their_mean_size": 40.0}, "RPBE against r²SCAN+rVV10": {"on_each_member's_sign": {"agree": 2, "disagree": 0}, "on_each_pair's_order": {"agree": 1, "disagree": 0}, "mean_difference": 0.49, "mean_absolute_difference_as_percent_of_the_mean_size": 29.3, "mean_absolute_difference_in_changes_between_members_as_percent_of_their_mean_size": 62.9}}}, {"quantity": "the adsorption energy, in eV", "methods_and_checks": ["Plane-wave PAW DFT on slabs in the DFT code, with no zero-point terms. A learned potential proposed the structures, r²SCAN+rVV10 converged them, and any other method is a single point on those. This sort of step hasn't been checked against measurements. Where 17 of our saddles' energies from the gas were set against experiments, mostly for small molecules on silicon and metals, r²SCAN+rVV10 was off by 0.38 eV on average (70% of their mean size), and too low in 16. On the same structures the error was 0.30 eV (55%) in rev-vdW-DF2, 0.28 eV (51%) in RPBE. RPBE has no dispersion term, so can put a state that dispersion binds, as it does a large adsorbed molecule, far too high. The methods' agreement is therefore also counted without it. A value “on a cluster” is a hybrid's on the slab, corrected to the named method on a cluster that is cut from it, and so isn't independent of that hybrid's."], "members": [{"member": "at a surface Ge atom", "r²SCAN+rVV10": -0.37, "CCSD(T) on a cluster": -0.5, "HSE06-D3(BJ)": -0.56, "rev-vdW-DF2": -0.34, "RPBE": 0.37, "ωB97M-V": -0.51}, {"member": "at a surface Sn atom next to Ge", "r²SCAN+rVV10": -0.35, "CCSD(T) on a cluster": -0.46, "HSE06-D3(BJ)": -0.53, "rev-vdW-DF2": -0.33, "RPBE": 0.33, "ωB97M-V": -0.47}], "agreement": {"margin": 0.03, "all methods but CCSD(T) on a cluster and RPBE": {"on_each_member's_sign": {"agree": 2, "disagree": 0}, "on_each_pair's_order": {"agree": 0, "disagree": 0, "too_close_to_tell": 1}}, "all methods": {"on_each_member's_sign": {"agree": 0, "disagree": 2}, "on_each_pair's_order": {"agree": 0, "disagree": 1}}, "HSE06-D3(BJ) against r²SCAN+rVV10": {"on_each_member's_sign": {"agree": 2, "disagree": 0}, "on_each_pair's_order": {"agree": 0, "disagree": 0, "too_close_to_tell": 1}, "mean_difference": -0.185, "mean_absolute_difference_as_percent_of_the_mean_size": 51.4, "mean_absolute_difference_in_changes_between_members_as_percent_of_their_mean_size": null}, "rev-vdW-DF2 against r²SCAN+rVV10": {"on_each_member's_sign": {"agree": 2, "disagree": 0}, "on_each_pair's_order": {"agree": 0, "disagree": 0, "too_close_to_tell": 1}, "mean_difference": 0.025, "mean_absolute_difference_as_percent_of_the_mean_size": 6.9, "mean_absolute_difference_in_changes_between_members_as_percent_of_their_mean_size": null}, "ωB97M-V against r²SCAN+rVV10": {"on_each_member's_sign": {"agree": 2, "disagree": 0}, "on_each_pair's_order": {"agree": 0, "disagree": 0, "too_close_to_tell": 1}, "mean_difference": -0.13, "mean_absolute_difference_as_percent_of_the_mean_size": 36.1, "mean_absolute_difference_in_changes_between_members_as_percent_of_their_mean_size": null}, "CCSD(T) on a cluster against r²SCAN+rVV10": {"on_each_member's_sign": {"agree": 2, "disagree": 0}, "on_each_pair's_order": {"agree": 0, "disagree": 0, "too_close_to_tell": 1}, "mean_difference": -0.12, "mean_absolute_difference_as_percent_of_the_mean_size": 33.3, "mean_absolute_difference_in_changes_between_members_as_percent_of_their_mean_size": null}, "RPBE against r²SCAN+rVV10": {"on_each_member's_sign": {"agree": 0, "disagree": 2}, "on_each_pair's_order": {"agree": 0, "disagree": 0, "too_close_to_tell": 1}, "mean_difference": 0.71, "mean_absolute_difference_as_percent_of_the_mean_size": 197.2, "mean_absolute_difference_in_changes_between_members_as_percent_of_their_mean_size": null}}}, {"quantity": "the reaction energy, in eV", "methods_and_checks": ["Plane-wave PAW DFT on slabs in the DFT code, with no zero-point terms. A learned potential proposed the structures, r²SCAN+rVV10 converged them, and any other method is a single point on those. This sort of step hasn't been checked against measurements. Where 17 of our saddles' energies from the gas were set against experiments, mostly for small molecules on silicon and metals, r²SCAN+rVV10 was off by 0.38 eV on average (70% of their mean size), and too low in 16. On the same structures the error was 0.30 eV (55%) in rev-vdW-DF2, 0.28 eV (51%) in RPBE. RPBE has no dispersion term, so can put a state that dispersion binds, as it does a large adsorbed molecule, far too high. The methods' agreement is therefore also counted without it. A value “on a cluster” is a hybrid's on the slab, corrected to the named method on a cluster that is cut from it, and so isn't independent of that hybrid's."], "members": [{"member": "at a surface Ge atom", "r²SCAN+rVV10": -0.42, "CCSD(T) on a cluster": -0.49, "HSE06-D3(BJ)": -0.51, "rev-vdW-DF2": -0.44, "RPBE": -0.24, "ωB97M-V": -0.47}, {"member": "at a surface Sn atom next to Ge", "r²SCAN+rVV10": -0.46, "CCSD(T) on a cluster": -0.52, "HSE06-D3(BJ)": -0.54, "rev-vdW-DF2": -0.49, "RPBE": -0.34, "ωB97M-V": -0.51}], "agreement": {"margin": 0.03, "all methods but CCSD(T) on a cluster and RPBE": {"on_each_member's_sign": {"agree": 2, "disagree": 0}, "on_each_pair's_order": {"agree": 0, "disagree": 0, "too_close_to_tell": 1}}, "all methods": {"on_each_member's_sign": {"agree": 2, "disagree": 0}, "on_each_pair's_order": {"agree": 0, "disagree": 0, "too_close_to_tell": 1}}, "HSE06-D3(BJ) against r²SCAN+rVV10": {"on_each_member's_sign": {"agree": 2, "disagree": 0}, "on_each_pair's_order": {"agree": 0, "disagree": 0, "too_close_to_tell": 1}, "mean_difference": -0.085, "mean_absolute_difference_as_percent_of_the_mean_size": 19.3, "mean_absolute_difference_in_changes_between_members_as_percent_of_their_mean_size": 25.0}, "rev-vdW-DF2 against r²SCAN+rVV10": {"on_each_member's_sign": {"agree": 2, "disagree": 0}, "on_each_pair's_order": {"agree": 1, "disagree": 0}, "mean_difference": -0.025, "mean_absolute_difference_as_percent_of_the_mean_size": 5.7, "mean_absolute_difference_in_changes_between_members_as_percent_of_their_mean_size": 25.0}, "ωB97M-V against r²SCAN+rVV10": {"on_each_member's_sign": {"agree": 2, "disagree": 0}, "on_each_pair's_order": {"agree": 1, "disagree": 0}, "mean_difference": -0.05, "mean_absolute_difference_as_percent_of_the_mean_size": 11.4, "mean_absolute_difference_in_changes_between_members_as_percent_of_their_mean_size": 0.0}, "CCSD(T) on a cluster against r²SCAN+rVV10": {"on_each_member's_sign": {"agree": 2, "disagree": 0}, "on_each_pair's_order": {"agree": 0, "disagree": 0, "too_close_to_tell": 1}, "mean_difference": -0.065, "mean_absolute_difference_as_percent_of_the_mean_size": 14.8, "mean_absolute_difference_in_changes_between_members_as_percent_of_their_mean_size": 25.0}, "RPBE against r²SCAN+rVV10": {"on_each_member's_sign": {"agree": 2, "disagree": 0}, "on_each_pair's_order": {"agree": 1, "disagree": 0}, "mean_difference": 0.15, "mean_absolute_difference_as_percent_of_the_mean_size": 34.1, "mean_absolute_difference_in_changes_between_members_as_percent_of_their_mean_size": 150.0}}}]}